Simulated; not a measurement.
{"formula": "BaZnO2", "space_group": "P3_121", "property": "point defect", "of": {"defect": "Li on Zn's site"}, "method": {"name": "r²SCAN supercell at one k-point, searched from several starting structures in PBEsol, relaxed in VASP, given its energies by single points in our DFT code, corrected for its size, and set against HSE06's band edges", "program": "VASP 6.6.1 for the supercells' structures, with our DFT code for their energies, our DFT code for the band edges and the permittivity, and pydefect 0.10.1 for the correction", "known_error": "Twenty-four acceptors' levels were 0.26 eV from measured ones on average, and mostly too deep, and localised holes were up to 0.8 eV too deep; formation energies were 0.5 eV off for Schottky and Frenkel pairs, nearly all in halides, and a like calculation of neutral oxygen vacancies was 0.8 eV off. All those tests but the oxygen vacancies' had VASP's energies for the supercells, and not our DFT code's. The cells weren't relaxed again in our DFT code, which would usually change the energies only slightly."}, "notes": ["Charges from +1 to −1 were calculated, in a supercell of 72 atoms whose images lie 10.2 Å apart. There, at one mean-value k-point, away from Γ, VASP relaxed eight defect structures with PBEsol, and then, with r²SCAN, the best at each charge that the defect held. A relaxation stops, often at its first step in the second functional, once it is predicted to gain under 4 meV more in the first or 8 meV in the second, and that gain is counted. One that runs out of steps may have up to 50 meV left. The size correction (after Kumagai and Oba) uses a static permittivity of 13.2 to 14.4 by axis.", "This Li has no valence electron left to give once the defect's charge is −1, so at +1 the further holes are on the host's atoms, some of which may have formed a new bond. Only the nearest neighbours are listed, so longer bonds may be left out. HSE06 often makes so wide a gap too narrow, by a few tenths of an eV or, in the widest, by over 2 eV, so levels may lie further from one edge or both than is given, and one just inside the true gap may be missed. The edges' error also passes into the formation energies of charged states, and of those with a shallow or localised carrier.", "The remaining notes are on the crystal's structure and ground state.", "The gap in r²SCAN is typically 20 to 30% too narrow, by our tests."], "caution": "Some of these results are doubtful; see the notes after them.", "structure": {"cell": {"a": 5.88, "c": 6.729}, "sites": [["Ba", "3a", 0.3458, 0, "1/3"], ["Zn", "3b", 0.4162, 0, "5/6"], ["O", "6c", 0.1269, 0.7035, 0.9592]], "relaxed_in": "r²SCAN", "starting_structure": "a measured one from the Crystallography Open Database"}, "values": {"host_band_gap_eV": 3.94, "stable_charges": null, "transition_levels": [{"charges": "+1/0", "above_valence_band_eV": null, "below_conduction_band_eV": null}, {"charges": "0/-1", "above_valence_band_eV": null, "below_conduction_band_eV": null}], "formation_energy_with_fermi_level_at_valence_band_top_eV": {"+1": null, "0": 1.16, "-1": 1.97}, "formation_energy_with_fermi_level_in_mid_gap_eV": 0.0, "growth_for_these_energies": {"favours_the_defect": "most", "chemical_potentials_from_elements_at_0_K_eV": {"Li": -2.45, "Zn": -2.26}, "in_equilibrium_with": ["O₂ gas at 1000 K and 1 bar", "solid Ba₂ZnO₃ from the Materials Project", "solid Li₆ZnO₄ from the Materials Project"]}, "unpaired_electrons": {"+1": null, "0": 1, "-1": 0}}, "ground_state": {"method": "r²SCAN", "program": "our DFT code", "energy_above_hull_meV_per_atom": 0, "magnetic_order": "none"}, "notes_on_the_results": {"notes": ["Aligned by the mean electrostatic potential, HSE06's valence-band top lies 0.83 eV below r²SCAN's, and its conduction-band bottom 0.29 eV above r²SCAN's, whose gap is 2.82 eV with the supercell's settings. Unless it is said below, a deep level stays put while those edges move, so its depth changes by that edge's shift.", "The formation energies and levels are from single points in our DFT code with r²SCAN, at the same k-point, on the structures that VASP relaxed: the perfect cell's and the defect's at charges of +1, 0 and −1, and also as the trapped hole distorts it. The elements' energies are our DFT code's too, as the chemical potentials are. The structures, the spins, the orbitals that decide which states count and the relaxation that follows a capture are VASP's. So are r²SCAN's own gap and band edges above.", "The level (+1/0) isn't settled, since if the localised hole comes out too deep, it comes out too near the valence band. At the level (0/−1) the hole is localised on a pair of O that were 3.13 Å apart. Its energy is taken from the orbital that it empties, in the distorted cell with that orbital filled, since r²SCAN would spread it out, and moves with the valence-band top from r²SCAN to HSE06. In our tests holes that spread this far over their neighbours came out 0.2 to 0.3 eV too deep in a cell of the usual size.", "At a charge of −1, it has 4 O at 1.92 to 2.03 Å, where Zn had 4 O at 1.92 to 2.02 Å. At a charge of +1, it has 4 O at 1.82 to 1.94 Å, where Zn had 4 O at 1.92 to 2.02 Å, and lies 0.3 Å off the site, and one O atom has moved 1.2 Å off its site. At a charge of 0 the defect has the localised hole. It is shared by two O, which close from 3.13 to 2.90 Å and hold 37% and 21% of its orbital.", "The following capture's numbers are only for information, and aren't settled, since the carrier is loosely trapped, and in GaN such a one's emission came out 0.8 eV too low. At a charge of 0 the defect can capture an electron from the conduction-band bottom, which frees 3.13 eV. The atoms then move, by 2.4 amu^½ Å in mass-weighted distance, and give 0.73 eV to phonons, so the emission peaks at 2.41 eV. Of that relaxation, 0.28 eV is the correction for the cell's size, mostly for the ions' polarisation beyond it. The motion and its forces are only those within the cell. By the forces that set off that motion, the phonons' mean energy is 54 meV, and so the Huang–Rhys factor is 13. That makes the band 0.47 eV wide at half its height in the cold, and 0.53 eV at 300 K. The two states' parabolas cross 2.0 eV up, which is the classical barrier to capture without light. Any error in HSE06's gap passes into these energies.", "Whether the perfect crystal traps a hole as deeply isn't known.", "O₂ is taken as no richer than at 1000 K and 1 bar, and all else is at 0 K. With the Fermi level less than 1.97 eV below the conduction-band bottom its energy is below zero, so it would form until it had pushed the Fermi level back.", "With two or more holes, this defect may have a lower structure than the search found, since two O atoms can then bond, and not every pair was tried. So the values that this is likeliest to change aren't given, and the others are for the structures that were found."]}, "run_times": {"this_property": ["Our DFT code, r²SCAN single point, 6 runs: from 11 s (12 atoms, 4×4×4 k-mesh) to 2.1 min (72 atoms, 1 k-point, spin-polarised) on 4 vCPUs (Intel Xeon), summing to 6.9 min.", "Our DFT code, HSE06 single point with band energies (12 atoms, 4×4×4 k-mesh, bands at 1 k-point): 26 s on 16 vCPUs (AMD EPYC).", "Our DFT code, r²SCAN single point with band energies, 2 runs (12 atoms, 5×5×5 k-mesh): 8 s (bands at 4 k-points) and 26 s (bands at 16 k-points) on 4 vCPUs.", "Our DFT code, r²SCAN DFPT Γ-point phonons, permittivity and Born charges with their ground state (12 atoms, 100 k-points, 100-point k-mesh for the density and further k-points of its own for the field's response): 86 s on 4 vCPUs (AMD EPYC 9R45).", "pydefect, finite-size charge corrections, 15 runs: 2 to 7 s each on 4 vCPUs, summing to 47 s.", "Its runs, timed or not, include those on the perfect crystal, and any on an element, but not those behind its hull of competing phases."]}}